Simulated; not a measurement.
{"formula": "Ca2S", "space_group": "R-3m", "property": "orbital make-up of the electronic states", "method": {"name": "r²SCAN+rVV10, with Löwdin's projections of the states", "program": "our DFT code", "known_error": "In our tests on 61 crystals, our DFT code and VASP agreed within 0.05 eV on a centre and 1 point on a share nine times in ten, but another choice of orbitals often changes a share by 10 to 60% of itself, and typically moves a centre by 0.1 eV, or by 0.3 for an early metal's d and 0.7 for a metal's p."}, "notes": ["Our DFT code projects the states on free atoms' orbitals, made orthogonal by Löwdin's method, and our own script averages over energy, so counts and shares are approximate.", "A shell's centre is the mean energy of the middle 80% of its filled states, over all its element's atoms, and its marks are the means around their 10% and 90% points. Its count includes its share of the bonds, so a formally empty shell has one too.", "Energies are from the Fermi level, and states are counted down to −17 eV. A shell may have gaps between its marks, so its centre is a mean and needn't be a level. Weight in a distant band can pull a mark far out, and the centre too.", "Densities of states are of both spins, and are converged to about 5%, except beside narrow peaks and in dips. Those at the Fermi level are averaged over about 0.1 eV, so beside a steep edge they take in its tail.", "The rest of the states lies in shells that aren't named, such as most elements' outer s, or in no orbital, as between the atoms. Most metals' empty p shells aren't projected on, so their neighbours' counts and shares take in part of that weight.", "The empty d shell of Ca is projected on for the shares, and not for the counts.", "The d shell of Ca is wide enough to take in part of the neighbours' states, so its weight at the Fermi level can be too high."], "values": {"filled_shells": {"S 3p": {"electrons_per_atom": 5.4, "centre_eV": -4.47, "lower_mark_eV": -5.4, "upper_mark_eV": -3.7}}, "states_at_the_fermi_level_per_eV_per_atom": 0.37, "mean_states_per_eV_per_atom_in_ranges_from_the_fermi_level": {"−1.5 to 0 eV": 0.32, "−0.3 to 0 eV": 0.43, "0 to 0.3 eV": 0.32, "0 to 1.5 eV": 0.76}, "shares_at_the_fermi_level_percent": {"Ca 3d": 76, "S 3p": 1, "the rest": 23}, "states_at_the_fermi_level_per_eV_per_atom_of_its_element": {"Ca 3d": 0.42, "S 3p": 0.011}}, "structure": {"cell": {"a": 3.968, "c": 39.111}, "sites": [["Ca", "3a", 0, 0, 0], ["Ca", "3b", 0, 0, 0.5], ["Ca", "6c", 0, 0, 0.249], ["S", "6c", 0, 0, 0.3757]], "relaxed_in": "r²SCAN+rVV10", "starting_structure": "a calculated one from the Open Quantum Materials Database"}, "ground_state": {"method": "r²SCAN+rVV10", "program": "our DFT code", "energy_above_hull_meV_per_atom": 61, "magnetic_order": "none"}, "notes_on_the_results": {"notes": ["Within 1.5 eV of the Fermi level the density of states, per eV and atom and averaged over about 0.1 eV, is highest (1.49) at +1.10 eV. It stays above half of that from +0.88 to +1.33 eV. Within 1.5 eV of the Fermi level it is lowest (0.13) at the lower end of that range."]}, "run_times": {"this_property": ["Our DFT code, r²SCAN+rVV10 single point with density of states, 2 runs (6 atoms, 10×10×10 k-mesh, 19×19×19 k-mesh for the density of states): 23 to 27 s each on 16 vCPUs (AMD EPYC).", "Of these, the runs added for the analysis of the shells (methods run: r²SCAN+rVV10) used 6.1 vCPU-minutes.", "Of these, the runs added for the analysis of the Fermi level (methods run: r²SCAN+rVV10) used 7.2 vCPU-minutes.", "A calculation may also rest on runs that weren't added for it."]}}